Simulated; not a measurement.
{"formula": "Mn2PdTe6", "space_group": "P-31m", "property": "magnetic ground state among collinear orders", "method": {"name": "r²SCAN+rVV10", "program": "dft", "known_error": "On metals of V to Ni other than oxides and halides in our tests, it told rightly whether a magnet has a net moment or is an antiferromagnet in 82 of 96, made strong magnets' net moments 14% too large on average, and gave moments to 13 of 22 that have no magnetic order. Its competing phases and elements may have used any of our builds. Put on one zero, their energies agreed within 0.13 meV per atom in nine of ten, but about one magnetic run in fifty ended in another state."}, "notes": ["The moments are spins alone, and a site's is that within a sphere whose radius is about 0.4 of its atom's shortest bond.", "The values with spin–orbit coupling rest on a further run, with no atom moved and the spins started along c. All the others leave it out.", "The polarisation is averaged over about 0.1 eV.", "Moments that are too large can reverse the polarisation's sign, as they do in iron.", "In our tests, without rVV10, r²SCAN made most magnetic metals' net moments too large, a few by over half. A weak moment can be several times too large, and even a large one may not be real."], "caution": "Some of these results are doubtful; see the notes after them.", "values": {"magnetic_order": "ferromagnetic", "kind_of_order_is_decided_in_this_method": true, "net_moment_μB_per_formula_unit": 6.48, "magnetisation_T": 0.33, "site_moments_μB": {"Mn": 3.66, "Pd": 0.03, "Te": -0.13}, "spin_polarisation_at_fermi_level_percent": 51, "with_spin_orbit": {"sizes_of_spin_moments_μB": {"Mn": 3.66}, "net_spin_moment_μB_per_formula_unit": 6.34}, "without_it_on_the_same_k_points": {"sizes_of_spin_moments_μB": {"Mn": 3.65}, "net_spin_moment_μB_per_formula_unit": 6.27}, "list_of_orders": [{"order": "parallel spins", "energy_meV_per_magnetic_atom": 0}, {"order": "spins opposed in 1/3 of the Mn–Mn pairs at 3.97 Å and none at 5.64 Å", "energy_meV_per_magnetic_atom": 28}, {"order": "spins opposed in all of the Mn–Mn pairs at 3.97 Å and none at 5.64 Å", "energy_meV_per_magnetic_atom": 34}, {"order": "spins opposed in 1/3 of the Mn–Mn pairs at 3.97 Å and all at 5.64 Å", "energy_meV_per_magnetic_atom": 42}]}, "structure": {"cell": {"a": 6.879, "c": 5.649}, "sites": [["Mn", "2c", "1/3", "2/3", 0], ["Pd", "1a", 0, 0, 0], ["Te", "6k", 0.3333, 0, 0.2577]], "relaxed_in": "r²SCAN+rVV10", "starting_structure": "a calculated one from the Alexandria database"}, "ground_state": {"method": "r²SCAN+rVV10", "program": "dft", "energy_above_hull_meV_per_atom": 25}, "notes_on_the_results": {"notes": ["By their coarse meshes of k-points, the list's energies can be several meV off.", "This is the lowest state found from eight collinear starts. The list's distances and energies, per Mn, are from rougher runs with fewer k-points, on the structure relaxed from parallel spins. With the two compared states relaxed and with the full k-points, the best other state lies 24 meV per Mn higher. The list leaves out further states, from +52 up."]}}